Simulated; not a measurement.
{"material": "amorphous SiO₂/largely crystalline HfO₂ with an oxide layer of 75% Ta and 25% V", "family": "dipole layers between amorphous silica and largely crystalline hafnia", "design": {"dopant": "Ta", "codopant": "V", "share": 25}, "added_cations_1e14_per_cm2": {"Ta": 5.44, "V": 1.81}, "method": "Learned potentials made this structure. NEP89 quenched the two films, and PET-MAD relaxed them, and then, with every mass set to 25 u, melted the middle of the stack at 5000 K, held it at 3200 K for 4.5 ps, cooled it to 1400 K in 9 ps and then to 100 K, and relaxed it. r²SCAN at 500 eV (PAW, Γ point, dipole correction) then relaxed it for up to 12 steps, towards 0.12 eV/Å. Atoms tagged 0 stayed where the potentials put them, and those tagged 2 moved as one body. The undoped stacks' and crystalline oxides' values were calculated beforehand in the DFT code, with the same PAW files. A threshold shift is the vacuum step of a blank, which is the same stack with a layer of HfO₂, less this stack's.", "check_against_measurements": "This method missed its check: for six elements, differences between mean shifts were 0.32 V off, where 0.25 was allowed and predicting no change gives 0.44. That supports a large change's direction, and not its size. The other quantities are unchecked. No measured shift was compared for V.", "limits": "There is no silicon channel, gate metal or fixed charge, and the layer was put at the interface by hand. The potentials have no explicit long-range electrostatics. PET-MAD's energies favour large dipoles more than r²SCAN's do, so it probably exaggerates differences between layers. The slab's free faces can set its gap. The melt's height is fixed by an assumed volume for each oxide, which the added thickness mostly repeats.", "note": "This is one small glass. Its step scatters from glass to glass by 0.6 to 1.2 V, depending on the layer, so only the mean of many is a prediction. A state's shares are as the DFT code divides it among the atoms, and another division would give other shares.", "zero_of_the_shifts": "The blank only adds HfO₂ to HfO₂, which should shift nothing, yet its vacuum step lies 0.26 ± 0.05 V from that of the stack with no layer, for an unknown cause. So the zero of these shifts is unsure by about that much, and those from the blank were mostly more negative than the measured ones. This layer's mean shift is negative from the blank and positive from the stack with no layer, so the calculation doesn't show which way it moves a threshold.", "threshold_shift_of_all_cells_V": {"mean": -0.199, "standard_error": 0.051, "cells": 126, "mean_from_the_stack_with_no_layer": 0.058}, "r2SCAN": {"vacuum_step_hafnia_less_silica_eV": -0.734, "slab_gap_eV": 2.406, "highest_filled_state_shares": {"O": 0.93, "Si": 0.0, "Hf": 0.05, "Ta": 0.01, "V": 0.0}, "lowest_empty_state_shares": {"O": 0.28, "Si": 0.0, "Hf": 0.03, "Ta": 0.03, "V": 0.66}, "threshold_shift_V": -0.15, "largest_force_left_eV_per_angstrom": 0.115, "dopants": {"Ta": {"effective_coordination_number": 4.84, "oxygen_bond_angstrom": 1.918, "share_of_its_oxygens_on_Si": 0.08, "share_of_its_oxygens_on_Hf": 0.65}, "V": {"effective_coordination_number": 4.01, "oxygen_bond_angstrom": 1.747, "share_of_its_oxygens_on_Si": 0.0, "share_of_its_oxygens_on_Hf": 0.56}}, "Si_O_Si_bridges": 47, "oxygens_on_one_Si": 2, "O_O_bonds": 0}, "structure_from_the_learned_potentials": {"cell_angstrom": [10.5, 10.5, 30.0], "elements": "O Si O O O O Si O O O Si O O Si O O Si Si Si O O Si O O O Si Si O Si O O O Si O O Si Si O O Si O Si O Si O O O O Si Si O O Si O O Si O O Si O O O O O O O Si O O O Si O O O Hf O O O O O Hf O O Hf O O Hf O O O Hf O O O Hf O O O Hf O Hf O O O O O O O O O O O Hf O O Hf Hf Hf O O Hf O O Hf Hf Hf Hf Hf Hf Hf O O O Hf Hf Hf O O O O O O Hf O O O Ta Ta Ta O O O O O O O O Ta O O O V O O Ta Ta O O O V O O", "tags": "0100100010110011011101001011001101001001100010000001001000010111011011111122122211121122122121122121112221121222221121222221212221111111211112121111111111111111111111111111", "positions_angstrom": [[7.891, 5.193, 6.46], [9.316, 1.858, 10.558], [6.822, 0.282, 8.189], [1.609, 0.13, 8.14], [2.13, 1.136, 10.276], [0.536, 1.276, 6.018], [8.693, 3.921, 7.124], [8.406, 7.182, 8.161], [3.531, 8.94, 12.21], [0.491, 7.145, 8.053], [8.79, 4.705, 10.232], [7.815, 1.722, 10.002], [2.058, 3.404, 5.51], [9.74, 7.282, 9.099], [9.665, 6.101, 10.249], [6.98, 9.009, 10.164], [4.563, 2.6, 8.398], [2.355, 8.092, 11.526], [3.248, 5.32, 11.826], [7.26, 4.996, 10.711], [5.439, 8.671, 7.893], [9.959, 9.415, 11.3], [3.94, 5.146, 5.371], [1.858, 6.798, 5.78], [3.024, 5.235, 10.195], [4.308, 0.776, 6.069], [6.023, 5.985, 11.089], [0.924, 8.86, 11.75], [6.03, 9.64, 9.043], [7.02, 7.79, 5.987], [6.058, 9.69, 12.578], [4.079, 0.943, 12.116], [7.302, 1.797, 8.455], [9.758, 8.73, 9.839], [4.41, 7.724, 5.625], [0.564, 7.515, 6.457], [7.055, 8.728, 11.758], [9.622, 7.086, 5.829], [4.414, 2.258, 5.321], [3.765, 1.019, 10.528], [9.826, 0.542, 11.368], [1.221, 1.483, 8.942], [6.127, 2.892, 8.496], [3.434, 6.524, 6.107], [2.786, 7.803, 9.962], [3.928, 3.719, 7.444], [5.436, 10.142, 5.712], [4.317, 1.161, 7.661], [8.194, 6.815, 6.58], [3.628, 3.622, 5.855], [8.135, 2.38, 7.171], [3.824, 6.27, 17.311], [0.884, 2.815, 6.439], [3.536, 6.479, 7.717], [10.179, 1.697, 9.215], [1.424, 10.497, 6.518], [8.848, 4.271, 8.684], [2.868, 0.084, 5.782], [5.616, 8.594, 6.276], [9.423, 3.422, 11.085], [0.703, 9.109, 6.199], [6.684, 7.182, 11.959], [2.713, 4.207, 12.89], [4.741, 10.35, 9.866], [10.112, 3.799, 6.35], [4.138, 2.487, 9.938], [3.622, 6.524, 9.331], [1.507, 2.741, 7.955], [5.212, 6.554, 9.782], [8.63, 8.975, 12.237], [4.495, 10.051, 12.861], [2.416, 6.65, 12.278], [3.116, 4.859, 21.026], [7.04, 8.214, 20.753], [10.143, 0.679, 23.15], [8.395, 10.063, 22.863], [6.676, 0.424, 21.076], [6.643, 9.741, 24.675], [8.394, 7.339, 22.671], [8.391, 2.09, 22.663], [7.866, 4.011, 17.24], [2.477, 9.296, 16.836], [8.375, 2.444, 18.602], [4.892, 8.594, 24.252], [10.019, 8.349, 20.537], [5.232, 5.132, 19.024], [1.392, 8.595, 24.256], [1.391, 4.817, 22.865], [4.224, 10.064, 18.983], [4.892, 10.064, 22.86], [8.392, 3.341, 24.249], [1.345, 10.454, 19.04], [8.393, 4.814, 22.863], [3.065, 0.201, 21.053], [5.343, 9.418, 20.583], [3.144, 2.048, 24.619], [3.147, 7.3, 24.628], [8.534, 2.806, 15.773], [6.642, 5.928, 23.154], [5.005, 7.698, 19.502], [6.769, 6.742, 19.345], [10.121, 5.511, 21.102], [4.89, 4.816, 22.864], [6.639, 7.3, 24.623], [6.641, 2.049, 24.617], [9.41, 5.244, 16.61], [0.686, 3.024, 14.765], [4.888, 7.341, 22.668], [9.363, 10.261, 18.682], [4.89, 2.09, 22.663], [10.139, 2.047, 24.622], [1.392, 10.065, 22.862], [3.142, 0.679, 23.148], [1.389, 7.343, 22.673], [10.045, 3.104, 20.54], [8.386, 4.181, 20.744], [8.394, 8.593, 24.254], [0.405, 9.753, 17.248], [3.141, 9.741, 24.676], [1.389, 2.092, 22.666], [4.891, 3.341, 24.249], [10.144, 9.74, 24.679], [10.14, 7.298, 24.631], [1.25, 9.153, 20.768], [10.142, 5.931, 23.157], [1.198, 4.398, 20.518], [1.39, 3.343, 24.251], [6.644, 0.678, 23.148], [3.141, 5.931, 23.156], [6.488, 1.622, 18.832], [2.329, 8.001, 19.658], [0.173, 1.598, 17.249], [3.256, 1.316, 17.345], [8.499, 9.609, 20.402], [3.611, 8.124, 18.096], [5.026, 4.118, 20.715], [6.641, 4.489, 24.677], [3.074, 2.033, 14.757], [6.624, 5.521, 21.114], [6.754, 3.035, 20.513], [1.723, 2.499, 19.586], [10.142, 4.488, 24.679], [10.276, 1.562, 19.252], [3.14, 4.489, 24.679], [6.566, 0.759, 16.958], [9.304, 0.706, 13.923], [9.972, 1.719, 15.425], [0.524, 5.918, 17.056], [3.079, 1.149, 19.282], [1.153, 0.269, 15.382], [6.406, 5.543, 16.616], [1.632, 5.347, 15.642], [6.765, 10.02, 18.995], [10.109, 0.422, 21.034], [1.065, 5.127, 18.648], [5.185, 8.758, 16.858], [7.394, 8.925, 15.074], [2.994, 0.377, 15.719], [9.204, 10.258, 16.182], [4.001, 4.187, 15.828], [4.207, 10.121, 14.445], [8.928, 9.537, 14.527], [10.1, 8.456, 14.476], [5.996, 3.262, 17.559], [2.449, 3.807, 14.714], [6.872, 9.391, 16.96], [4.536, 2.314, 19.652], [8.117, 5.138, 18.996], [7.644, 7.893, 17.97], [4.951, 4.919, 17.151], [0.318, 7.757, 17.282], [4.872, 5.328, 12.035]]}, "structure_after_r2SCAN": {"cell_angstrom": [10.5, 10.5, 30.0], "elements": "O Si O O O O Si O O O Si O O Si O O Si Si Si O O Si O O O Si Si O Si O O O Si O O Si Si O O Si O Si O Si O O O O Si Si O O Si O O Si O O Si O O O O O O O Si O O O Si O O O Hf O O O O O Hf O O Hf O O Hf O O O Hf O O O Hf O O O Hf O Hf O O O O O O O O O O O Hf O O Hf Hf Hf O O Hf O O Hf Hf Hf Hf Hf Hf Hf O O O Hf Hf Hf O O O O O O Hf O O O Ta Ta Ta O O O O O O O O Ta O O O V O O Ta Ta O O O V O O", "tags": "0100100010110011011101001011001101001001100010000001001000010111011011111122122211121122122121122121112221121222221121222221212221111111211112121111111111111111111111111111", "positions_angstrom": [[7.891, 5.193, 6.46], [9.323, 1.854, 10.553], [6.822, 0.282, 8.189], [1.609, 0.13, 8.14], [2.13, 1.139, 10.273], [0.536, 1.276, 6.018], [8.693, 3.921, 7.124], [8.406, 7.182, 8.161], [3.576, 8.866, 12.18], [0.491, 7.145, 8.053], [8.796, 4.701, 10.234], [7.821, 1.724, 9.997], [2.058, 3.404, 5.51], [9.74, 7.282, 9.099], [9.668, 6.101, 10.244], [6.999, 8.993, 10.138], [4.563, 2.6, 8.398], [2.37, 8.042, 11.524], [3.253, 5.262, 11.809], [7.266, 4.982, 10.707], [5.439, 8.671, 7.893], [9.986, 9.402, 11.291], [3.94, 5.146, 5.371], [1.858, 6.798, 5.78], [3.037, 5.192, 10.172], [4.308, 0.776, 6.069], [6.026, 5.966, 11.084], [0.948, 8.834, 11.74], [6.03, 9.64, 9.043], [7.02, 7.79, 5.987], [6.094, 9.694, 12.527], [4.066, 0.886, 12.111], [7.302, 1.797, 8.455], [9.777, 8.732, 9.824], [4.41, 7.724, 5.625], [0.564, 7.515, 6.457], [7.08, 8.707, 11.731], [9.622, 7.086, 5.829], [4.414, 2.258, 5.321], [3.764, 1.002, 10.527], [9.839, 0.527, 11.342], [1.221, 1.483, 8.942], [6.127, 2.892, 8.496], [3.434, 6.524, 6.107], [2.786, 7.762, 9.956], [3.928, 3.719, 7.444], [5.436, 10.142, 5.712], [4.317, 1.161, 7.661], [8.194, 6.815, 6.58], [3.628, 3.622, 5.855], [8.135, 2.38, 7.171], [3.891, 6.113, 17.274], [0.884, 2.815, 6.439], [3.536, 6.479, 7.717], [10.179, 1.703, 9.204], [1.424, 10.497, 6.518], [8.848, 4.271, 8.684], [2.868, 0.084, 5.782], [5.616, 8.594, 6.276], [9.431, 3.416, 11.08], [0.703, 9.109, 6.199], [6.682, 7.171, 11.943], [2.733, 4.108, 12.823], [4.742, 10.337, 9.86], [10.112, 3.799, 6.35], [4.147, 2.47, 9.94], [3.628, 6.492, 9.329], [1.507, 2.741, 7.955], [5.22, 6.525, 9.769], [8.655, 8.932, 12.203], [4.524, 9.994, 12.833], [2.416, 6.592, 12.261], [3.2, 4.716, 20.972], [7.136, 8.075, 20.681], [10.234, 0.632, 23.092], [8.486, 10.015, 22.806], [6.761, 0.298, 21.013], [6.734, 9.693, 24.617], [8.485, 7.292, 22.614], [8.482, 2.042, 22.606], [7.929, 3.838, 17.186], [2.561, 9.163, 16.835], [8.426, 2.255, 18.508], [4.983, 8.546, 24.195], [10.114, 8.239, 20.518], [5.313, 4.985, 18.968], [1.482, 8.548, 24.198], [1.482, 4.769, 22.808], [4.322, 9.933, 18.959], [4.983, 10.016, 22.803], [8.483, 3.293, 24.192], [1.422, 10.338, 18.998], [8.484, 4.767, 22.806], [3.138, 0.099, 21.014], [5.445, 9.266, 20.541], [3.234, 2.001, 24.562], [3.238, 7.252, 24.57], [8.588, 2.631, 15.702], [6.733, 5.881, 23.097], [5.085, 7.555, 19.465], [6.843, 6.586, 19.274], [10.212, 5.39, 21.051], [4.981, 4.768, 22.807], [6.73, 7.253, 24.565], [6.732, 2.001, 24.56], [9.48, 5.062, 16.576], [0.745, 2.851, 14.686], [4.979, 7.293, 22.61], [9.465, 10.103, 18.633], [4.981, 2.042, 22.606], [10.23, 2.0, 24.565], [1.483, 10.017, 22.805], [3.233, 0.632, 23.091], [1.48, 7.295, 22.616], [10.1, 2.994, 20.443], [8.467, 4.079, 20.726], [8.485, 8.545, 24.196], [0.487, 9.588, 17.221], [3.232, 9.694, 24.618], [1.48, 2.044, 22.608], [4.982, 3.293, 24.192], [10.235, 9.692, 24.621], [10.23, 7.25, 24.574], [1.334, 9.05, 20.744], [10.233, 5.883, 23.1], [1.276, 4.258, 20.482], [1.481, 3.295, 24.194], [6.735, 0.63, 23.09], [3.232, 5.883, 23.099], [6.545, 1.474, 18.796], [2.421, 7.905, 19.638], [0.235, 1.464, 17.188], [3.332, 1.194, 17.313], [8.589, 9.482, 20.351], [3.698, 7.963, 18.071], [5.109, 3.99, 20.673], [6.732, 4.441, 24.62], [3.125, 1.882, 14.723], [6.709, 5.416, 21.06], [6.845, 2.919, 20.45], [1.798, 2.369, 19.543], [10.232, 4.44, 24.622], [10.351, 1.438, 19.188], [3.231, 4.441, 24.622], [6.592, 0.601, 16.912], [9.393, 0.51, 13.885], [10.04, 1.553, 15.374], [0.589, 5.75, 17.014], [3.152, 1.01, 19.244], [1.222, 0.092, 15.362], [6.474, 5.383, 16.549], [1.697, 5.156, 15.611], [6.87, 9.877, 18.938], [10.185, 0.326, 20.979], [1.138, 4.968, 18.6], [5.253, 8.599, 16.809], [7.418, 8.789, 15.008], [3.062, 0.233, 15.706], [9.271, 10.071, 16.149], [4.069, 4.039, 15.766], [4.28, 10.004, 14.42], [8.983, 9.354, 14.506], [10.101, 8.219, 14.411], [6.046, 3.109, 17.507], [2.508, 3.653, 14.654], [6.939, 9.241, 16.919], [4.598, 2.194, 19.624], [8.176, 4.976, 18.94], [7.722, 7.745, 17.91], [5.023, 4.756, 17.091], [0.416, 7.591, 17.222], [4.876, 5.299, 12.02]]}, "run_times": ["melt and quench of 2 cells with the learned potential PET-MAD, 64 runs (172 atoms): 2,149 to 5,078 s each on 4 vCPUs (AMD EPYC, Intel Xeon).", "r²SCAN relaxation, 128 runs (172 atoms): 144 to 738 s each on 16 vCPUs (AMD EPYC, Intel Xeon).", "HSE06 single point, 4 runs (172 atoms): 580 to 1,245 s each on 16 vCPUs (AMD EPYC, Intel Xeon)."]}